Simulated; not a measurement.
{"formula": "TaSn2", "space_group": "Fddd", "property": "phonon spectrum", "method": {"name": "harmonic phonons by finite displacements in r²SCAN", "program": "The DFT code for the forces and phonopy 4.13 for the interpolation, with our own scripts for the force constants and sums", "known_error": "In our tests on crystals that r²SCAN makes metals without moments, the entropy at 298 K was typically 2% from the measured one and at worst 13% too low (13 crystals), the highest optical frequency at Γ, without any longitudinal shift, typically 4% and at worst 14% (14), and the zone's boundary wasn't tested."}, "notes": ["The force constants are from frozen waves at 5 distinct wavevectors, on a superlattice that is at least 11 Å across.", "The electrons are smeared by 0.15 eV, which weakens any anomaly that comes from the Fermi surface.", "The sums over the modes are given whether or not the crystal survives to each temperature, and leave out anharmonicity, thermal expansion and the electrons' part.", "The k-points can move a metal's low modes far: in our tests a denser mesh raised one by half in one metal, and made a large imaginary one real in another.", "An instability that the Fermi surface causes between the calculated wavevectors could be missed, as could a weak one to a uniform strain.", "The Debye temperature is that of a Debye spectrum with the same mean frequency, and can lie far from the usual one, which rests on the sound waves.", "The dispersion's lines are in the reciprocal axes of the conventional cell, and run from Γ up to the wave that doubles the primitive cell. A point with * is interpolated, which is least sure for the lowest branches, and can make a real mode imaginary.", "Wavevectors q are in the reciprocal axes of the conventional cell. After ≡ comes the shortest equivalent one.", "The values leave out spin–orbit coupling.", "The remaining notes are on the crystal's structure and ground state.", "r²SCAN puts grey tin, the reference for Sn, about 0.1 eV per atom too far below white tin, the metal (against the real difference in Mehl et al., arXiv:2010.07168). So a metal's formation energy can be about 0.1 eV too high for each Sn atom, as our fit to measured intermetallics also finds, with a wide scatter. That changes its energy above the hull only where elemental Sn is a competing phase."], "values": {"has_imaginary_modes": false, "highest_frequency_cm-1": 208, "optical_frequencies_at_gamma_cm-1": [51, 59, 66, 67, 75, 76, 87, 87, 90, 91, 93, 103, 106, 108, 109, 111, 111, 117, 123, 133, 136, 140, 148, 156, 167, 168, 173, 178, 181, 184, 185, 203, 208], "frequencies_at_zone_boundary_cm-1": {"q = (0, 0, 1)": [34, 34, 41, 41, 65, 65, 73, 73, 80, 80, 85, 85, 91, 91, 98, 98, 106, 106, 108, 108, 120, 120, 138, 138, 142, 142, 155, 155, 173, 173, 177, 177, 196, 196, 200, 200], "q = (1/2, 1/2, 1/2)": [44, 52, 63, 67, 71, 72, 76, 76, 79, 81, 87, 88, 92, 96, 98, 105, 108, 112, 116, 120, 121, 123, 130, 134, 136, 142, 149, 155, 159, 159, 175, 178, 191, 192, 199, 201], "q = (1, 0, 0) ≡ (0, 1, 1)": [47, 47, 63, 63, 71, 71, 76, 76, 84, 84, 86, 86, 99, 99, 108, 108, 115, 115, 118, 118, 123, 123, 124, 124, 145, 145, 151, 151, 166, 166, 172, 172, 194, 194, 201, 201], "q = (0, 1, 0)": [55, 55, 60, 60, 66, 66, 76, 76, 81, 81, 88, 88, 98, 98, 103, 103, 108, 108, 123, 123, 124, 124, 138, 138, 144, 144, 156, 156, 162, 162, 173, 173, 192, 192, 200, 200]}, "dispersion_cm-1": {"(ζ, 0, 0)": {"ζ = 0": [0, 0, 0, 51, 59, 66, 67, 75, 76, 87, 87, 90, 91, 93, 103, 106, 108, 109, 111, 111, 117, 123, 133, 136, 140, 148, 156, 167, 168, 173, 178, 181, 184, 185, 203, 208], "ζ = 1/2*": [43, 60, 61, 62, 70, 71, 77, 78, 79, 84, 84, 89, 99, 99, 102, 104, 109, 111, 113, 116, 117, 123, 124, 133, 135, 145, 150, 158, 165, 165, 172, 173, 181, 194, 198, 205], "ζ = 1": [47, 47, 63, 63, 71, 71, 76, 76, 84, 84, 86, 86, 99, 99, 108, 108, 115, 115, 118, 118, 123, 123, 124, 124, 145, 145, 151, 151, 166, 166, 172, 172, 194, 194, 201, 201]}, "(0, ζ, 0)": {"ζ = 0": [0, 0, 0, 51, 59, 66, 67, 75, 76, 87, 87, 90, 91, 93, 103, 106, 108, 109, 111, 111, 117, 123, 133, 136, 140, 148, 156, 167, 168, 173, 178, 181, 184, 185, 203, 208], "ζ = 1/2*": [32, 41, 44, 67, 68, 70, 71, 76, 77, 86, 88, 90, 92, 94, 98, 105, 105, 107, 113, 115, 122, 126, 134, 136, 146, 151, 155, 161, 162, 168, 175, 180, 181, 190, 202, 206], "ζ = 1": [55, 55, 60, 60, 66, 66, 76, 76, 81, 81, 88, 88, 98, 98, 103, 103, 108, 108, 123, 123, 124, 124, 138, 138, 144, 144, 156, 156, 162, 162, 173, 173, 192, 192, 200, 200]}, "(0, 0, ζ)": {"ζ = 0": [0, 0, 0, 51, 59, 66, 67, 75, 76, 87, 87, 90, 91, 93, 103, 106, 108, 109, 111, 111, 117, 123, 133, 136, 140, 148, 156, 167, 168, 173, 178, 181, 184, 185, 203, 208], "ζ = 1/2*": [17, 21, 36, 50, 56, 57, 71, 74, 80, 87, 89, 90, 91, 91, 100, 106, 107, 108, 109, 109, 114, 124, 132, 137, 140, 150, 152, 161, 172, 173, 177, 179, 189, 190, 201, 207], "ζ = 1": [34, 34, 41, 41, 65, 65, 73, 73, 80, 80, 85, 85, 91, 91, 98, 98, 106, 106, 108, 108, 120, 120, 138, 138, 142, 142, 155, 155, 173, 173, 177, 177, 196, 196, 200, 200]}}, "density_of_states": {"bin_width_cm-1": 20, "percent_of_modes": [0, 1, 7, 15, 17, 17, 11, 10, 11, 8, 3]}, "mean_frequency_cm-1": 118, "mean_frequency_by_element_cm-1": {"Ta": 134, "Sn": 110}, "debye_temperature_of_the_mean_frequency_K": 226, "widest_gap_cm-1": 0, "zero_point_energy_meV_per_atom": 21.9, "vibrational_free_energy_meV_per_atom": {"50 K": 21, "100 K": 15, "200 K": -11, "298 K": -49, "600 K": -208, "1000 K": -480}, "vibrational_entropy_J_per_K_mol_atoms": {"50 K": 6.0, "100 K": 16.9, "200 K": 31.9, "298 K": 41.4, "600 K": 58.6, "1000 K": 71.3}, "isochoric_heat_capacity_J_per_K_mol_atoms": {"50 K": 11.3, "100 K": 19.5, "200 K": 23.3, "298 K": 24.2, "600 K": 24.8, "1000 K": 24.9}, "isochoric_specific_heat_at_298_K_J_per_g_K": 0.173, "mean_on_site_force_constant_N_per_m": {"Ta": 210, "Sn": 98}, "rms_displacement_along_one_axis_at_298_K_Å": {"Ta": 0.062, "Sn": 0.094}, "rms_displacement_along_one_axis_at_0_K_Å": {"Ta": 0.028, "Sn": 0.039}, "rms_displacement_by_axis_at_298_K_Å": {"Ta": {"a": 0.063, "b": 0.06, "c": 0.064}, "Sn": {"a": 0.09, "b": 0.092, "c": 0.099}}}, "structure": {"origin_choice": 2, "cell": {"a": 5.681, "b": 9.808, "c": 19.258}, "sites": [["Ta", "16g", 0.125, 0.125, 0.2525], ["Sn", "16f", 0.125, 0.2929, 0.125], ["Sn", "16g", 0.125, 0.125, 0.5437]], "relaxed_in": "r²SCAN", "starting_structure": "a measured one from the Crystallography Open Database"}, "ground_state": {"method": "r²SCAN", "program": "dft", "energy_above_hull_meV_per_atom": 47, "magnetic_order": "none"}, "notes_on_the_results": {"notes": ["The zone's boundary is listed only where a wave doubles the cell. The softest mode there has 60% of its kinetic energy on Sn and 40% on Ta, and moves the atoms mostly along b. Sn moves furthest.", "The spectrum has no gap wider than 6 cm⁻¹."]}, "run_times": {"this_property": ["r²SCAN single point, 47 runs: from 19 s (12 atoms, 384 k-points) to 3.2 min (24 atoms, 192 k-points) on 16 vCPUs, summing to 76 min.", "phonopy, phonon spectrum and thermal properties from given force constants (12 atoms): 2 s on 4 vCPUs (AMD EPYC).", "phonopy, phonon density of states from given force constants (12 atoms): 2 s on 4 vCPUs (AMD EPYC).", "phonopy, phonon dispersion from given force constants (12 atoms): 2 s on 4 vCPUs (AMD EPYC).", "Together these used 20 vCPU-hours."]}}